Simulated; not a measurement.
{"formula": "HfTa2N", "space_group": "P4/nmm", "property": "optical response and colour of a metal", "method": {"name": "r²SCAN", "program": "dft", "known_error": "In our tests on 21 metals, its reflectance near 633 nm missed the measured one by 4 percentage points in the median, but by 19 to 28 in copper, TiN and AuAl₂, and in an earlier test by 38 in VN."}, "notes": ["The spectrum is that of independent particles, without local fields or spin–orbit coupling. The free electrons' damping isn't calculated, but taken as 0.1 eV. The transitions between bands are smeared by 0.1 eV, and their lifetimes, which would smooth peaks and dips, are left out.", "A reflectance is a flat surface's at normal incidence, and the colour is that of its mirror reflection in daylight. They and ε are means over polarisations. The film is free-standing and has that mean ε, and the sunlight is AM1.5G. The sphere is far smaller than the wavelength, and a value for a range is a mean over photon energy.", "The lowest plasmon is taken as the first energy at which ε₁ rises through zero with an ε₂ under 2, or under 5 if that zero is sharp. The strongest peak of energy loss can lie far higher. Over 8 eV ε₁ often grazes zero, so the plasmon can be many eV wide, and another zero could have counted. Its energy hasn't been tested against measurement."], "structure": {"origin_choice": 2, "cell": {"a": 3.29, "c": 11.168}, "sites": [["Hf", "2c", 0.25, 0.25, 0.0998], ["Ta", "2c", 0.25, 0.25, 0.4258], ["Ta", "2c", 0.25, 0.25, 0.714], ["N", "2c", 0.25, 0.25, 0.9046]], "relaxed_in": "r²SCAN", "starting_structure": "a calculated one from the Alexandria database"}, "values": {"unscreened_plasma_energy_of_free_electrons_eV": 4.76, "least_unscreened_plasma_energy_over_polarisations_eV": 3.82, "polarisation_of_plasmon_and_onset": "across c", "lowest_plasmon_eV": 20.83, "interband_onset_eV": null, "reflectance_percent": {"450 nm": 49, "550 nm": 50, "633 nm": 62, "650 nm": 64}, "permittivity_at_633_nm": {"ε1": -8.3, "ε2": 14}, "interband_ε2": {"0.5 eV": 59, "0.75 eV": 47, "1 eV": 39, "1.25 eV": 45, "1.5 eV": 31, "2 eV": 13, "3 eV": 10, "5 eV": 9.3}, "plasmonic_quality_−ε1/ε2_at_633_nm": 0.58, "colour_CIELAB": {"L*": 77, "a*": 6, "b*": 3, "C*": 7}, "sunlight_absorbed_by_an_opaque_piece_percent": 37, "daylight_through_a_10_nm_film_percent": 32, "width_of_hyperbolic_range_eV": 0.0, "absorption_of_a_small_sphere_in_water_um2_per_um3": {"400 to 700 nm": 20, "700 to 1350 nm": 4.2}, "mean_interband_ε2_from_800_to_2500_nm": 43}, "ground_state": {"method": "r²SCAN", "program": "dft", "energy_above_hull_meV_per_atom": 54, "magnetic_order": "none"}, "notes_on_the_results": {"notes": ["The free electrons' plasma energy is 4.76 eV (5.2 across c and 3.8 along c). The plasmon is given for light polarised across c, where the crystal conducts best. That polarisation's ε₁ first rises through zero at 2.31 eV, but with an ε₂ of 12 that is too damped to count as a plasmon. The lowest zero that is sharp, or has little loss, is the plasmon at 20.83 eV.", "Up to 8 eV, the mean ε₂ of the transitions between bands has a local peak of 13 at 5.8 eV. For light polarised across c, the ε₂ of the transitions between bands is already over 1 at 0.3 eV, the lowest energy that is looked at, so no onset is given. A clear window, in which it stays under 1 just above the plasmon, is looked for only where the plasmon lies under 5 eV.", "At 633 nm, by axis, ε is −6.1 + 13i across c and −13 + 17i along c. Depending on the polarisation, it reflects 58% across c and 69% along c, a contrast of 10 points by the unrounded values.", "The absorption of a small sphere of it in water has no strong, clear peak between 0.5 and 5 eV, but rises to 40 μm² per μm³ by 5 eV. The sphere's plasmon needs ε₁ near −3.5 and a small ε₂.", "From 3.14 eV to 3.46 eV, ε₁ is negative for one polarisation and positive for another, and that is the widest of several such stretches. But to count as hyperbolic it has to be larger in size than ε₂ in both, and no such range is 0.05 eV wide. Within that stretch it comes nearest at 3.28 eV, where ε is 1.0 + 8.0i across c and −1.2 + 9.4i along c."]}, "run_times": {"this_property": ["r²SCAN single point with independent-particle optics (8 atoms, 484 k-points, 68 empty bands): 22 min on 4 vCPUs (AMD EPYC)."]}}